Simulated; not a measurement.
{"formula": "Hf3Zr2Al", "space_group": "Cmmm", "property": "optical response and colour of a metal", "method": {"name": "r²SCAN", "program": "dft", "known_error": "In our tests on 21 metals, its reflectance near 633 nm missed the measured one by 4 percentage points in the median, but by 19 to 28 in copper, TiN and AuAl₂, and in an earlier test by 38 in VN."}, "notes": ["The spectrum is that of independent particles, without local fields or spin–orbit coupling. The free electrons' damping isn't calculated, but taken as 0.1 eV. The transitions between bands are smeared by 0.1 eV, and their lifetimes, which would smooth peaks and dips, are left out.", "A reflectance is a flat surface's at normal incidence, and the colour is that of its mirror reflection in daylight. They and ε are means over polarisations. The film is free-standing and has that mean ε, and the sunlight is AM1.5G. The sphere is far smaller than the wavelength, and a value for a range is a mean over photon energy.", "The lowest plasmon is taken as the first energy at which ε₁ rises through zero with an ε₂ under 2, or under 5 if that zero is sharp. The strongest peak of energy loss can lie far higher. Over 8 eV ε₁ often grazes zero, so the plasmon can be many eV wide, and another zero could have counted. Its energy hasn't been tested against measurement."], "structure": {"cell": {"a": 4.388, "b": 13.401, "c": 4.358}, "sites": [["Hf", "2a", 0, 0, 0], ["Hf", "4i", 0, 0.3374, 0], ["Zr", "4j", 0, 0.1624, 0.5], ["Al", "2c", 0.5, 0, 0.5]], "relaxed_in": "r²SCAN", "starting_structure": "a calculated one from the Alexandria database"}, "values": {"unscreened_plasma_energy_of_free_electrons_eV": 3.25, "least_unscreened_plasma_energy_over_polarisations_eV": 2.95, "polarisation_of_plasmon_and_onset": "along c", "lowest_plasmon_eV": 16.93, "interband_onset_eV": null, "reflectance_percent": {"450 nm": 54, "550 nm": 56, "633 nm": 58, "650 nm": 60}, "permittivity_at_633_nm": {"ε1": -4.6, "ε2": 20}, "interband_ε2": {"0.5 eV": 80, "0.75 eV": 64, "1 eV": 46, "1.25 eV": 40, "1.5 eV": 32, "2 eV": 20, "3 eV": 15, "5 eV": 8.5}, "plasmonic_quality_−ε1/ε2_at_633_nm": 0.23, "colour_CIELAB": {"L*": 79, "a*": 2, "b*": 2, "C*": 3}, "sunlight_absorbed_by_an_opaque_piece_percent": 38, "daylight_through_a_10_nm_film_percent": 23, "width_of_hyperbolic_range_eV": 0.0, "absorption_of_a_small_sphere_in_water_um2_per_um3": {"400 to 700 nm": 15, "700 to 1350 nm": 4.2}, "mean_interband_ε2_from_800_to_2500_nm": 50}, "ground_state": {"method": "r²SCAN", "program": "dft", "energy_above_hull_meV_per_atom": 69, "magnetic_order": "none"}, "notes_on_the_results": {"notes": ["The free electrons' plasma energy is 3.25 eV (3.3 along a, 3.0 along b and 3.4 along c). The plasmon is given for light polarised along c, where the crystal conducts best. That polarisation's ε₁ first rises through zero at 2.51 eV, but with an ε₂ of 15 that is too damped to count as a plasmon. The lowest zero that is sharp, or has little loss, is the plasmon at 16.93 eV.", "Up to 8 eV, the mean ε₂ of the transitions between bands has a local peak of 6.2 at 7.2 eV. For light polarised along c, the ε₂ of the transitions between bands is already over 1 at 0.3 eV, the lowest energy that is looked at, so no onset is given. A clear window, in which it stays under 1 just above the plasmon, is looked for only where the plasmon lies under 5 eV.", "At 633 nm, depending on the polarisation, it reflects 62% along a, 57% along b and 57% along c, a contrast of 5 points.", "The absorption of a small sphere of it in water has no strong, clear peak between 0.5 and 5 eV, but rises to 63 μm² per μm³ by 5 eV. The sphere's plasmon needs ε₁ near −3.5 and a small ε₂.", "From 0.48 eV to 1.32 eV, ε₁ is negative for one polarisation and positive for another, and that is the widest of several such stretches. But to count as hyperbolic it has to be larger in size than ε₂ in both, and no such range is 0.05 eV wide. Within that stretch it comes nearest at 1.20 eV, where ε is −7.2 + 46i along a, 6.1 + 43i along b and −13 + 39i along c."]}, "run_times": {"this_property": ["r²SCAN single point with independent-particle optics (6 atoms, 480 k-points, 240-point k-mesh for the optics, 116 bands, k·p interpolation between the k-points): 2.1 min on 4 vCPUs (Intel Xeon)."]}}